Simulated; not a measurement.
{"material": "amorphous Ga₀.₆Al₀.₄O₁.₅ on GaN", "family": "amorphous insulators on GaN and silicon carbide", "design": {"channel": "GaN", "host": "Ga", "guest": "Al", "share": 0.4, "nitrogen": 0}, "what": "one periodic stack of amorphous Ga₀.₆Al₀.₄O₁.₅ and GaN(0001), with two interfaces", "formula": "Al21Ga151H18N120O87", "method": "Quenched from the melt with the learned potential PET-MAD, and partly relaxed in r²SCAN with the channel's inner planes held. The barriers use this stack's line-up, HSE06 edges for the channel, and dielectric-dependent PBE0 edges for the vibrating glass. The channel is two mirrored halves, whose backs are capped with hydrogen and face each other across a gap.", "check_against_measurements": {"summary": "Barriers for holes were compared with 18 photoemission values from three groups, mostly of simple oxides on GaN. A change of insulator within one group's values was 0.63 eV off, against 1.03 eV for predicting no change, but among the metal oxides alone it was hardly better than predicting no change. Barriers for electrons failed the same check (1.6 eV off, no better than no change), and oxynitrides, the interface's own dipole and the other properties are unchecked.", "properties": {"barrier for holes": {"bar": "missed, with an error in a change of 0.63 eV, where 0.5 was allowed and predicting no change gives 1.03", "least_change_taken_as_resolved": "0.65 eV"}}, "failed": {"barrier for electrons": "an error in a change of 1.63 eV, against a bar of 0.50 and 1.60 for predicting no change"}}, "known_limit": "Against 12 measured cases on GaN and SiC, ten of this method's conduction edges were within about 0.8 eV, as often high as low. MgO's was about 3 eV too low, and that of an oxide of Al and Ti 1.5 eV too high. So a change in the barrier for electrons between insulators was no better than predicting none.", "caveats": ["By our own rule, a cell is partly crystallised if its cations' strongest Bragg peak is over half a perfect crystal's. Glassy ones have 0.15 to 0.4 of it, and some lie between.", "The hybrid's gaps of these glasses can miss those of real films by about 2 eV either way. Silica's is 9.9 eV against a measured 8.9 (Afanas'ev and Stesmans, 2000), and MgO's barriers on GaN are 2.3 eV for holes and 0.1 for electrons, against a measured 1.2 and 2.8 (Supardan and colleagues, 2019)."], "against_photoemission": "This very pair wasn't compared. In the check's Ga₂O₃ on GaN, the insulator's conduction edge over the channel's valence edge is 0.38 eV below one group's measured value, and the barrier for holes is within 0.1 eV of one group's measured value. This design may miss by another amount.", "quench_ps": 13.8, "partly_crystallised": false, "strongest_bragg_peak_of_the_cations": 0.325, "barriers_ev": {"electrons": 0.723, "holes": 1.506}, "r2scan_gap_at_one_k_point_ev": 2.07, "largest_force_left_ev_angstrom": 0.059, "structure_from_learned_potential": {"lattice_angstrom": [[9.567, 5.524, 0.0], [-9.567, 5.524, 0.0], [0.0, 0.0, 47.465]], "sites_fractional": [["Ga", 0.0, 0.4971, 0.5909], ["Ga", 0.166, 0.8281, 0.5919], ["Ga", 0.9973, 0.9893, 0.5912], ["Ga", 0.155, 0.3222, 0.5933], ["Ga", 0.3307, 0.6597, 0.5905], ["Ga", 0.3285, 0.1689, 0.5936], ["Ga", 0.5049, 0.4982, 0.5912], ["Ga", 0.6659, 0.8315, 0.5887], ["Ga", 0.4917, 0.996, 0.5904], ["Ga", 0.6674, 0.3304, 0.5922], ["Ga", 0.8413, 0.6632, 0.5887], ["Ga", 0.8305, 0.162, 0.5898], ["N", 0.1674, 0.664, 0.5773], ["N", 0.3275, 0.0014, 0.579], ["N", 0.1629, 0.1622, 0.5781], ["N", 0.33, 0.4899, 0.5793], ["N", 0.4955, 0.8292, 0.5768], ["N", 0.4971, 0.329, 0.5786], ["N", 0.6708, 0.6655, 0.5772], ["N", 0.8337, 0.9966, 0.5774], ["N", 0.6619, 0.1614, 0.5777], ["N", 0.8331, 0.4917, 0.5763], ["N", 0.0042, 0.8297, 0.5762], ["N", 0.9961, 0.328, 0.5771], ["Ga", 0.1665, 0.6665, 0.5364], ["Ga", 0.3319, 0.0006, 0.5371], ["Ga", 0.1667, 0.1665, 0.5371], ["Ga", 0.3323, 0.4977, 0.5372], ["Ga", 0.499, 0.8329, 0.536], ["Ga", 0.4993, 0.3321, 0.5371], ["Ga", 0.6673, 0.6662, 0.5361], ["Ga", 0.8342, 0.0001, 0.5362], ["Ga", 0.6662, 0.1666, 0.5366], ["Ga", 0.8334, 0.4982, 0.536], ["Ga", 0.0011, 0.8333, 0.5359], ["Ga", 0.0001, 0.3329, 0.5364], ["N", 0.0, 0.5, 0.5229], ["N", 0.1667, 0.8333, 0.5229], ["N", 0.0, 0.0, 0.5229], ["N", 0.1667, 0.3333, 0.5229], ["N", 0.3333, 0.6667, 0.5229], ["N", 0.3333, 0.1667, 0.5229], ["N", 0.5, 0.5, 0.5229], ["N", 0.6667, 0.8333, 0.5229], ["N", 0.5, 0.0, 0.5229], ["N", 0.6667, 0.3333, 0.5229], ["N", 0.8333, 0.6667, 0.5229], ["N", 0.8333, 0.1667, 0.5229], ["Ga", 0.0, 0.5, 0.4817], ["Ga", 0.1667, 0.8333, 0.4817], ["Ga", 0.0, 0.0, 0.4817], ["Ga", 0.1667, 0.3333, 0.4817], ["Ga", 0.3333, 0.6667, 0.4817], ["Ga", 0.3333, 0.1667, 0.4817], ["Ga", 0.5, 0.5, 0.4817], ["Ga", 0.6667, 0.8333, 0.4817], ["Ga", 0.5, 0.0, 0.4817], ["Ga", 0.6667, 0.3333, 0.4817], ["Ga", 0.8333, 0.6667, 0.4817], ["Ga", 0.8333, 0.1667, 0.4817], ["N", 0.1667, 0.6667, 0.4682], ["N", 0.3333, 1.0, 0.4682], ["N", 0.1667, 0.1667, 0.4682], ["N", 0.3333, 0.5, 0.4682], ["N", 0.5, 0.8333, 0.4682], ["N", 0.5, 0.3333, 0.4682], ["N", 0.6667, 0.6667, 0.4682], ["N", 0.8333, 1.0, 0.4682], ["N", 0.6667, 0.1667, 0.4682], ["N", 0.8333, 0.5, 0.4682], ["N", 0.0, 0.8333, 0.4682], ["N", 1.0, 0.3333, 0.4682], ["Ga", 0.1667, 0.6667, 0.427], ["Ga", 0.3333, 1.0, 0.427], ["Ga", 0.1667, 0.1667, 0.427], ["Ga", 0.3333, 0.5, 0.427], ["Ga", 0.5, 0.8333, 0.427], ["Ga", 0.5, 0.3333, 0.427], ["Ga", 0.6667, 0.6667, 0.427], ["Ga", 0.8333, 1.0, 0.427], ["Ga", 0.6667, 0.1667, 0.427], ["Ga", 0.8333, 0.5, 0.427], ["Ga", 0.0, 0.8333, 0.427], ["Ga", 1.0, 0.3333, 0.427], ["N", 0.0, 0.5, 0.4135], ["N", 0.1667, 0.8333, 0.4135], ["N", 0.0, 0.0, 0.4135], ["N", 0.1667, 0.3333, 0.4135], ["N", 0.3333, 0.6667, 0.4135], ["N", 0.3333, 0.1667, 0.4135], ["N", 0.5, 0.5, 0.4135], ["N", 0.6667, 0.8333, 0.4135], ["N", 0.5, 0.0, 0.4135], ["N", 0.6667, 0.3333, 0.4135], ["N", 0.8333, 0.6667, 0.4135], ["N", 0.8333, 0.1667, 0.4135], ["Ga", 0.0, 0.5, 0.3722], ["Ga", 0.1667, 0.8333, 0.3722], ["Ga", 0.0, 0.0, 0.3722], ["Ga", 0.1667, 0.3333, 0.3722], ["Ga", 0.3333, 0.6667, 0.3722], ["Ga", 0.3333, 0.1667, 0.3722], ["Ga", 0.5, 0.5, 0.3722], ["Ga", 0.6667, 0.8333, 0.3722], ["Ga", 0.5, 0.0, 0.3722], ["Ga", 0.6667, 0.3333, 0.3722], ["Ga", 0.8333, 0.6667, 0.3722], ["Ga", 0.8333, 0.1667, 0.3722], ["N", 0.1667, 0.6667, 0.3588], ["N", 0.3333, 1.0, 0.3588], ["N", 0.1667, 0.1667, 0.3588], ["N", 0.3333, 0.5, 0.3588], ["N", 0.5, 0.8333, 0.3588], ["N", 0.5, 0.3333, 0.3588], ["N", 0.6667, 0.6667, 0.3588], ["N", 0.8333, 1.0, 0.3588], ["N", 0.6667, 0.1667, 0.3588], ["N", 0.8333, 0.5, 0.3588], ["N", 0.0, 0.8333, 0.3588], ["N", 1.0, 0.3333, 0.3588], ["H", 0.3333, 1.0, 0.3373], ["H", 0.1667, 0.1667, 0.3373], ["H", 0.3333, 0.5, 0.3373], ["H", 0.5, 0.8333, 0.3373], ["H", 0.6667, 0.6667, 0.3373], ["H", 0.6667, 0.1667, 0.3373], ["H", 0.8333, 0.5, 0.3373], ["H", 0.0, 0.8333, 0.3373], ["H", 1.0, 0.3333, 0.3373], ["Ga", 0.0011, 0.505, 0.9994], ["Ga", 0.1663, 0.8379, 0.9992], ["Ga", 0.0023, 0.0085, 0.0006], ["Ga", 0.1694, 0.3402, 0.0004], ["Ga", 0.3333, 0.672, 0.003], ["Ga", 0.3318, 0.1683, 0.9995], ["Ga", 0.5031, 0.5014, 0.0004], ["Ga", 0.6661, 0.8336, 0.0], ["Ga", 0.503, 0.0059, 0.0009], ["Ga", 0.6657, 0.3378, 0.0013], ["Ga", 0.8376, 0.6756, 0.0007], ["Ga", 0.8377, 0.1721, 0.0018], ["N", 0.1668, 0.6724, 0.0144], ["N", 0.3365, 0.0039, 0.0132], ["N", 0.1677, 0.1732, 0.0139], ["N", 0.3375, 0.5046, 0.0133], ["N", 0.5026, 0.8386, 0.0137], ["N", 0.4996, 0.3353, 0.0144], ["N", 0.6668, 0.6692, 0.0138], ["N", 0.8309, 0.0008, 0.0132], ["N", 0.6697, 0.1717, 0.0139], ["N", 0.8336, 0.5052, 0.0128], ["N", 0.0016, 0.8414, 0.0143], ["N", 0.002, 0.3382, 0.0144], ["Ga", 0.166, 0.6677, 0.0549], ["Ga", 0.3333, 0.0003, 0.0543], ["Ga", 0.1671, 0.1675, 0.0547], ["Ga", 0.3339, 0.4999, 0.0548], ["Ga", 0.5009, 0.8344, 0.055], ["Ga", 0.4996, 0.3332, 0.0549], ["Ga", 0.6668, 0.6668, 0.0548], ["Ga", 0.8332, 0.9996, 0.0547], ["Ga", 0.667, 0.1672, 0.055], ["Ga", 0.8339, 0.5009, 0.0544], ["Ga", 0.0007, 0.8345, 0.0548], ["Ga", 0.0007, 0.3345, 0.0549], ["N", 0.0, 0.5, 0.0682], ["N", 0.1667, 0.8333, 0.0682], ["N", 0.0, 0.0, 0.0682], ["N", 0.1667, 0.3333, 0.0682], ["N", 0.3333, 0.6667, 0.0682], ["N", 0.3333, 0.1667, 0.0682], ["N", 0.5, 0.5, 0.0682], ["N", 0.6667, 0.8333, 0.0682], ["N", 0.5, 0.0, 0.0682], ["N", 0.6667, 0.3333, 0.0682], ["N", 0.8333, 0.6667, 0.0682], ["N", 0.8333, 0.1667, 0.0682], ["Ga", 0.0, 0.5, 0.1094], ["Ga", 0.1667, 0.8333, 0.1094], ["Ga", 0.0, 0.0, 0.1094], ["Ga", 0.1667, 0.3333, 0.1094], ["Ga", 0.3333, 0.6667, 0.1094], ["Ga", 0.3333, 0.1667, 0.1094], ["Ga", 0.5, 0.5, 0.1094], ["Ga", 0.6667, 0.8333, 0.1094], ["Ga", 0.5, 0.0, 0.1094], ["Ga", 0.6667, 0.3333, 0.1094], ["Ga", 0.8333, 0.6667, 0.1094], ["Ga", 0.8333, 0.1667, 0.1094], ["N", 0.1667, 0.6667, 0.1229], ["N", 0.3333, 1.0, 0.1229], ["N", 0.1667, 0.1667, 0.1229], ["N", 0.3333, 0.5, 0.1229], ["N", 0.5, 0.8333, 0.1229], ["N", 0.5, 0.3333, 0.1229], ["N", 0.6667, 0.6667, 0.1229], ["N", 0.8333, 1.0, 0.1229], ["N", 0.6667, 0.1667, 0.1229], ["N", 0.8333, 0.5, 0.1229], ["N", 0.0, 0.8333, 0.1229], ["N", 1.0, 0.3333, 0.1229], ["Ga", 0.1667, 0.6667, 0.1642], ["Ga", 0.3333, 1.0, 0.1642], ["Ga", 0.1667, 0.1667, 0.1642], ["Ga", 0.3333, 0.5, 0.1642], ["Ga", 0.5, 0.8333, 0.1642], ["Ga", 0.5, 0.3333, 0.1642], ["Ga", 0.6667, 0.6667, 0.1642], ["Ga", 0.8333, 1.0, 0.1642], ["Ga", 0.6667, 0.1667, 0.1642], ["Ga", 0.8333, 0.5, 0.1642], ["Ga", 0.0, 0.8333, 0.1642], ["Ga", 1.0, 0.3333, 0.1642], ["N", 0.0, 0.5, 0.1776], ["N", 0.1667, 0.8333, 0.1776], ["N", 0.0, 0.0, 0.1776], ["N", 0.1667, 0.3333, 0.1776], ["N", 0.3333, 0.6667, 0.1776], ["N", 0.3333, 0.1667, 0.1776], ["N", 0.5, 0.5, 0.1776], ["N", 0.6667, 0.8333, 0.1776], ["N", 0.5, 0.0, 0.1776], ["N", 0.6667, 0.3333, 0.1776], ["N", 0.8333, 0.6667, 0.1776], ["N", 0.8333, 0.1667, 0.1776], ["Ga", 0.0, 0.5, 0.2189], ["Ga", 0.1667, 0.8333, 0.2189], ["Ga", 0.0, 0.0, 0.2189], ["Ga", 0.1667, 0.3333, 0.2189], ["Ga", 0.3333, 0.6667, 0.2189], ["Ga", 0.3333, 0.1667, 0.2189], ["Ga", 0.5, 0.5, 0.2189], ["Ga", 0.6667, 0.8333, 0.2189], ["Ga", 0.5, 0.0, 0.2189], ["Ga", 0.6667, 0.3333, 0.2189], ["Ga", 0.8333, 0.6667, 0.2189], ["Ga", 0.8333, 0.1667, 0.2189], ["N", 0.1667, 0.6667, 0.2324], ["N", 0.3333, 1.0, 0.2324], ["N", 0.1667, 0.1667, 0.2324], ["N", 0.3333, 0.5, 0.2324], ["N", 0.5, 0.8333, 0.2324], ["N", 0.5, 0.3333, 0.2324], ["N", 0.6667, 0.6667, 0.2324], ["N", 0.8333, 1.0, 0.2324], ["N", 0.6667, 0.1667, 0.2324], ["N", 0.8333, 0.5, 0.2324], ["N", 0.0, 0.8333, 0.2324], ["N", 1.0, 0.3333, 0.2324], ["H", 0.3333, 1.0, 0.2538], ["H", 0.1667, 0.1667, 0.2538], ["H", 0.3333, 0.5, 0.2538], ["H", 0.5, 0.8333, 0.2538], ["H", 0.6667, 0.6667, 0.2538], ["H", 0.6667, 0.1667, 0.2538], ["H", 0.8333, 0.5, 0.2538], ["H", 0.0, 0.8333, 0.2538], ["H", 1.0, 0.3333, 0.2538], ["Ga", 0.7081, 0.5228, 0.646], ["O", 0.0775, 0.3894, 0.6812], ["O", 0.0243, 0.5199, 0.962], ["O", 0.2192, 0.5115, 0.775], ["O", 0.3988, 0.0325, 0.8811], ["O", 0.5445, 0.0088, 0.9612], ["O", 0.6817, 0.1993, 0.9134], ["O", 0.1564, 0.3637, 0.9614], ["Ga", 0.1941, 0.6476, 0.6501], ["O", 0.7981, 0.336, 0.7622], ["Ga", 0.5595, 0.0292, 0.8941], ["Ga", 0.2169, 0.3155, 0.7762], ["O", 0.6437, 0.1744, 0.7149], ["Ga", 0.6122, 0.4711, 0.8865], ["O", 0.353, 0.6245, 0.7189], ["Ga", 0.0098, 0.1937, 0.9454], ["Ga", 0.6709, 0.9054, 0.761], ["O", 0.2197, 0.3102, 0.8166], ["O", 0.0221, 0.4567, 0.7309], ["O", 0.6894, 0.0987, 0.8667], ["O", 0.4837, 0.9914, 0.6295], ["O", 0.2755, 0.4829, 0.8719], ["Ga", 0.05, 0.5956, 0.8581], ["Ga", 0.7279, 0.0631, 0.7098], ["O", 0.7476, 0.5588, 0.7656], ["Al", 0.6247, 0.9705, 0.8408], ["O", 0.1934, 0.9617, 0.8348], ["Ga", 0.3247, 0.9449, 0.66], ["O", 0.8401, 0.5167, 0.714], ["O", 0.6713, 0.6438, 0.9069], ["Al", 0.436, 0.2072, 0.8757], ["O", 0.6017, 0.5657, 0.7225], ["Al", 0.5108, 0.6719, 0.6415], ["O", 0.63, 0.7989, 0.9603], ["O", 0.0563, 0.5634, 0.8197], ["O", 0.0871, 0.1159, 0.6829], ["Ga", 0.8669, 0.7099, 0.89], ["O", 0.3217, 0.3578, 0.6872], ["O", 0.5475, 0.797, 0.8587], ["O", 0.0094, 0.9609, 0.6287], ["Al", 0.2118, 0.1376, 0.8222], ["O", 0.4519, 0.0427, 0.7679], ["O", 0.3328, 0.6776, 0.9635], ["O", 0.8124, 0.1534, 0.6294], ["O", 0.1794, 0.802, 0.6312], ["O", 0.4361, 0.4651, 0.7711], ["O", 0.0205, 0.232, 0.9088], ["O", 0.5013, 0.8014, 0.7795], ["O", 0.611, 0.8761, 0.7242], ["O", 0.5186, 0.6791, 0.6776], ["Ga", 0.4731, 0.6237, 0.7903], ["Al", 0.4236, 0.9041, 0.7903], ["O", 0.2366, 0.0578, 0.729], ["O", 0.3399, 0.798, 0.6764], ["O", 0.1564, 0.8632, 0.9622], ["Al", 0.6877, 0.1797, 0.9496], ["O", 0.0445, 0.6228, 0.673], ["O", 0.2098, 0.5664, 0.913], ["Al", 0.2206, 0.5937, 0.8063], ["O", 0.8275, 0.3252, 0.6737], ["Ga", 0.6472, 0.9995, 0.6414], ["Ga", 0.4867, 0.8282, 0.9471], ["Ga", 0.644, 0.7099, 0.8455], ["O", 0.4408, 0.128, 0.6738], ["O", 0.7386, 0.9947, 0.8147], ["Ga", 0.6384, 0.2589, 0.6805], ["Ga", 0.9094, 0.2526, 0.752], ["Al", 0.7669, 0.3285, 0.8829], ["O", 0.0251, 0.6551, 0.7626], ["O", 0.344, 0.6446, 0.6301], ["O", 0.0031, 0.0344, 0.9614], ["O", 0.5404, 0.4993, 0.9613], ["Al", 0.113, 0.1182, 0.6456], ["Al", 0.8828, 0.5111, 0.7495], ["Ga", 0.4882, 0.3207, 0.9459], ["Ga", 0.4417, 0.5292, 0.7025], ["O", 0.0515, 0.4857, 0.6275], ["O", 0.6126, 0.3061, 0.8658], ["Al", 0.9604, 0.4689, 0.6946], ["O", 0.0214, 0.0279, 0.8252], ["O", 0.9175, 0.1691, 0.7177], ["Ga", 0.6754, 0.6685, 0.9446], ["Al", 0.1749, 0.5339, 0.9488], ["O", 0.1891, 0.3404, 0.7354], ["Al", 0.1113, 0.2681, 0.701], ["O", 0.5478, 0.541, 0.63], ["O", 0.8244, 0.791, 0.8574], ["O", 0.1375, 0.9039, 0.6735], ["O", 0.0073, 0.2128, 0.7791], ["O", 0.6404, 0.8355, 0.6276], ["Ga", 0.0159, 0.8742, 0.9464], ["Al", 0.0004, 0.7492, 0.6543], ["Ga", 0.9661, 0.316, 0.6477], ["O", 0.8839, 0.6455, 0.6251], ["Ga", 0.3475, 0.4207, 0.8436], ["O", 0.8265, 0.8962, 0.7725], ["O", 0.8189, 0.6791, 0.6701], ["O", 0.3271, 0.2317, 0.8527], ["Al", 0.6251, 0.1895, 0.7521], ["O", 0.4684, 0.3185, 0.9071], ["O", 0.9543, 0.7614, 0.8073], ["O", 0.0914, 0.2565, 0.6306], ["O", 0.4687, 0.9597, 0.8262], ["O", 0.0073, 0.7309, 0.8631], ["O", 0.4724, 0.8447, 0.909], ["Ga", 0.0886, 0.9631, 0.7062], ["Al", 0.347, 0.1237, 0.7568], ["Ga", 0.3123, 0.9108, 0.8497], ["O", 0.5197, 0.2796, 0.7508], ["O", 0.5367, 0.5226, 0.8566], ["O", 0.9611, 0.4173, 0.8747], ["O", 0.249, 0.728, 0.8625], ["O", 0.9731, 0.8617, 0.9106], ["O", 0.6242, 0.97, 0.6784], ["Al", 0.5729, 0.4581, 0.7527], ["O", 0.2522, 0.7704, 0.7976], ["Al", 0.9959, 0.8606, 0.8394], ["O", 0.2613, 0.1593, 0.7845], ["Ga", 0.9074, 0.0499, 0.8001], ["Ga", 0.4057, 0.276, 0.6662], ["Al", 0.2004, 0.5097, 0.7381], ["Ga", 0.1083, 0.3992, 0.8925], ["Ga", 0.7967, 0.66, 0.708], ["O", 0.6472, 0.6792, 0.8067], ["O", 0.7946, 0.5071, 0.8933], ["O", 0.3325, 0.1927, 0.9621], ["Ga", 0.806, 0.7259, 0.7839], ["Ga", 0.3675, 0.6821, 0.8816], ["O", 0.6656, 0.3523, 0.6298], ["O", 0.2959, 0.1872, 0.6339], ["O", 0.8426, 0.7225, 0.9629], ["O", 0.9227, 0.8309, 0.7213], ["Al", 0.4784, 0.7962, 0.6965], ["O", 0.8403, 0.1812, 0.962], ["O", 0.3637, 0.5904, 0.8219], ["O", 0.5907, 0.4005, 0.677], ["O", 0.6403, 0.3014, 0.9624], ["Al", 0.0669, 0.7022, 0.796], ["O", 0.7205, 0.0901, 0.7588]]}, "structure_after_r2scan": {"lattice_angstrom": [[9.567, 5.524, 0.0], [-9.567, 5.524, 0.0], [0.0, 0.0, 47.465]], "sites_fractional": [["Ga", 0.9989, 0.4946, 0.5909], ["Ga", 0.1649, 0.8251, 0.5922], ["Ga", 0.9967, 0.9881, 0.5909], ["Ga", 0.1543, 0.3201, 0.5932], ["Ga", 0.3306, 0.6578, 0.5905], ["Ga", 0.3273, 0.1663, 0.5934], ["Ga", 0.5039, 0.4957, 0.591], ["Ga", 0.6652, 0.8289, 0.5887], ["Ga", 0.4912, 0.9938, 0.5906], ["Ga", 0.6667, 0.3287, 0.5915], ["Ga", 0.8411, 0.6616, 0.589], ["Ga", 0.8291, 0.1596, 0.5897], ["N", 0.1668, 0.6615, 0.5774], ["N", 0.3267, 0.9987, 0.5791], ["N", 0.1625, 0.1608, 0.5779], ["N", 0.3295, 0.4882, 0.5791], ["N", 0.495, 0.8273, 0.5769], ["N", 0.4959, 0.3267, 0.5783], ["N", 0.6705, 0.6635, 0.5772], ["N", 0.8325, 0.9944, 0.5772], ["N", 0.6611, 0.1592, 0.5776], ["N", 0.8332, 0.4909, 0.5761], ["N", 0.004, 0.828, 0.5763], ["N", 0.9951, 0.3257, 0.5771], ["Ga", 0.1665, 0.6663, 0.5365], ["Ga", 0.3318, 0.0003, 0.5372], ["Ga", 0.1667, 0.1665, 0.537], ["Ga", 0.3322, 0.4975, 0.5372], ["Ga", 0.4989, 0.8328, 0.5361], ["Ga", 0.4991, 0.3319, 0.537], ["Ga", 0.6674, 0.6661, 0.5362], ["Ga", 0.834, 0.9998, 0.5362], ["Ga", 0.666, 0.1663, 0.5366], ["Ga", 0.8335, 0.4983, 0.536], ["Ga", 0.0011, 0.8331, 0.536], ["Ga", 0.9999, 0.3327, 0.5364], ["N", 0.0, 0.5, 0.5229], ["N", 0.1667, 0.8333, 0.5229], ["N", 0.0, 0.0, 0.5229], ["N", 0.1667, 0.3333, 0.5229], ["N", 0.3333, 0.6667, 0.5229], ["N", 0.3333, 0.1667, 0.5229], ["N", 0.5, 0.5, 0.5229], ["N", 0.6667, 0.8333, 0.5229], ["N", 0.5, 0.0, 0.5229], ["N", 0.6667, 0.3333, 0.5229], ["N", 0.8333, 0.6667, 0.5229], ["N", 0.8333, 0.1667, 0.5229], ["Ga", 0.0, 0.5, 0.4817], ["Ga", 0.1667, 0.8333, 0.4817], ["Ga", 0.0, 0.0, 0.4817], ["Ga", 0.1667, 0.3333, 0.4817], ["Ga", 0.3333, 0.6667, 0.4817], ["Ga", 0.3333, 0.1667, 0.4817], ["Ga", 0.5, 0.5, 0.4817], ["Ga", 0.6667, 0.8333, 0.4817], ["Ga", 0.5, 0.0, 0.4817], ["Ga", 0.6667, 0.3333, 0.4817], ["Ga", 0.8333, 0.6667, 0.4817], ["Ga", 0.8333, 0.1667, 0.4817], ["N", 0.1667, 0.6667, 0.4682], ["N", 0.3333, 1.0, 0.4682], ["N", 0.1667, 0.1667, 0.4682], ["N", 0.3333, 0.5, 0.4682], ["N", 0.5, 0.8333, 0.4682], ["N", 0.5, 0.3333, 0.4682], ["N", 0.6667, 0.6667, 0.4682], ["N", 0.8333, 1.0, 0.4682], ["N", 0.6667, 0.1667, 0.4682], ["N", 0.8333, 0.5, 0.4682], ["N", 0.0, 0.8333, 0.4682], ["N", 1.0, 0.3333, 0.4682], ["Ga", 0.1667, 0.6667, 0.427], ["Ga", 0.3333, 1.0, 0.427], ["Ga", 0.1667, 0.1667, 0.427], ["Ga", 0.3333, 0.5, 0.427], ["Ga", 0.5, 0.8333, 0.427], ["Ga", 0.5, 0.3333, 0.427], ["Ga", 0.6667, 0.6667, 0.427], ["Ga", 0.8333, 1.0, 0.427], ["Ga", 0.6667, 0.1667, 0.427], ["Ga", 0.8333, 0.5, 0.427], ["Ga", 0.0, 0.8333, 0.427], ["Ga", 1.0, 0.3333, 0.427], ["N", 0.0, 0.5, 0.4135], ["N", 0.1667, 0.8333, 0.4135], ["N", 0.0, 0.0, 0.4135], ["N", 0.1667, 0.3333, 0.4135], ["N", 0.3333, 0.6667, 0.4135], ["N", 0.3333, 0.1667, 0.4135], ["N", 0.5, 0.5, 0.4135], ["N", 0.6667, 0.8333, 0.4135], ["N", 0.5, 0.0, 0.4135], ["N", 0.6667, 0.3333, 0.4135], ["N", 0.8333, 0.6667, 0.4135], ["N", 0.8333, 0.1667, 0.4135], ["Ga", 0.0, 0.5, 0.3722], ["Ga", 0.1667, 0.8333, 0.3722], ["Ga", 0.0, 0.0, 0.3722], ["Ga", 0.1667, 0.3333, 0.3722], ["Ga", 0.3333, 0.6667, 0.3722], ["Ga", 0.3333, 0.1667, 0.3722], ["Ga", 0.5, 0.5, 0.3722], ["Ga", 0.6667, 0.8333, 0.3722], ["Ga", 0.5, 0.0, 0.3722], ["Ga", 0.6667, 0.3333, 0.3722], ["Ga", 0.8333, 0.6667, 0.3722], ["Ga", 0.8333, 0.1667, 0.3722], ["N", 0.1667, 0.6667, 0.3588], ["N", 0.3333, 1.0, 0.3588], ["N", 0.1667, 0.1667, 0.3588], ["N", 0.3333, 0.5, 0.3588], ["N", 0.5, 0.8333, 0.3588], ["N", 0.5, 0.3333, 0.3588], ["N", 0.6667, 0.6667, 0.3588], ["N", 0.8333, 1.0, 0.3588], ["N", 0.6667, 0.1667, 0.3588], ["N", 0.8333, 0.5, 0.3588], ["N", 0.0, 0.8333, 0.3588], ["N", 1.0, 0.3333, 0.3588], ["H", 0.3333, 1.0, 0.3373], ["H", 0.1667, 0.1667, 0.3373], ["H", 0.3333, 0.5, 0.3373], ["H", 0.5, 0.8333, 0.3373], ["H", 0.6667, 0.6667, 0.3373], ["H", 0.6667, 0.1667, 0.3373], ["H", 0.8333, 0.5, 0.3373], ["H", 0.0, 0.8333, 0.3373], ["H", 1.0, 0.3333, 0.3373], ["Ga", 0.0027, 0.507, 0.9989], ["Ga", 0.1674, 0.8401, 0.9989], ["Ga", 0.0032, 0.0104, 0.0006], ["Ga", 0.1709, 0.3425, 0.0003], ["Ga", 0.3349, 0.6745, 0.0029], ["Ga", 0.3328, 0.1704, 0.9992], ["Ga", 0.5046, 0.5035, 0.0002], ["Ga", 0.6671, 0.8356, 1.0], ["Ga", 0.5045, 0.0081, 0.0006], ["Ga", 0.6669, 0.3395, 0.001], ["Ga", 0.8388, 0.6778, 0.0003], ["Ga", 0.839, 0.1739, 0.0016], ["N", 0.168, 0.6745, 0.0142], ["N", 0.3377, 0.0058, 0.013], ["N", 0.1691, 0.1752, 0.0138], ["N", 0.3392, 0.5069, 0.0132], ["N", 0.5041, 0.8411, 0.0137], ["N", 0.501, 0.3373, 0.0142], ["N", 0.6683, 0.6713, 0.0137], ["N", 0.832, 0.0028, 0.0132], ["N", 0.6711, 0.1737, 0.0137], ["N", 0.8351, 0.5072, 0.0125], ["N", 0.0028, 0.8433, 0.0141], ["N", 0.0033, 0.3401, 0.0143], ["Ga", 0.166, 0.6678, 0.0548], ["Ga", 0.3335, 0.0005, 0.0542], ["Ga", 0.1672, 0.1679, 0.0546], ["Ga", 0.3341, 0.5001, 0.0547], ["Ga", 0.501, 0.8348, 0.055], ["Ga", 0.4997, 0.3334, 0.0548], ["Ga", 0.6669, 0.667, 0.0547], ["Ga", 0.8332, 1.0, 0.0547], ["Ga", 0.6672, 0.1675, 0.0549], ["Ga", 0.8341, 0.5012, 0.0542], ["Ga", 0.0007, 0.8347, 0.0547], ["Ga", 0.0008, 0.3347, 0.0549], ["N", 0.0, 0.5, 0.0682], ["N", 0.1667, 0.8333, 0.0682], ["N", 0.0, 0.0, 0.0682], ["N", 0.1667, 0.3333, 0.0682], ["N", 0.3333, 0.6667, 0.0682], ["N", 0.3333, 0.1667, 0.0682], ["N", 0.5, 0.5, 0.0682], ["N", 0.6667, 0.8333, 0.0682], ["N", 0.5, 0.0, 0.0682], ["N", 0.6667, 0.3333, 0.0682], ["N", 0.8333, 0.6667, 0.0682], ["N", 0.8333, 0.1667, 0.0682], ["Ga", 0.0, 0.5, 0.1094], ["Ga", 0.1667, 0.8333, 0.1094], ["Ga", 0.0, 0.0, 0.1094], ["Ga", 0.1667, 0.3333, 0.1094], ["Ga", 0.3333, 0.6667, 0.1094], ["Ga", 0.3333, 0.1667, 0.1094], ["Ga", 0.5, 0.5, 0.1094], ["Ga", 0.6667, 0.8333, 0.1094], ["Ga", 0.5, 0.0, 0.1094], ["Ga", 0.6667, 0.3333, 0.1094], ["Ga", 0.8333, 0.6667, 0.1094], ["Ga", 0.8333, 0.1667, 0.1094], ["N", 0.1667, 0.6667, 0.1229], ["N", 0.3333, 1.0, 0.1229], ["N", 0.1667, 0.1667, 0.1229], ["N", 0.3333, 0.5, 0.1229], ["N", 0.5, 0.8333, 0.1229], ["N", 0.5, 0.3333, 0.1229], ["N", 0.6667, 0.6667, 0.1229], ["N", 0.8333, 1.0, 0.1229], ["N", 0.6667, 0.1667, 0.1229], ["N", 0.8333, 0.5, 0.1229], ["N", 0.0, 0.8333, 0.1229], ["N", 1.0, 0.3333, 0.1229], ["Ga", 0.1667, 0.6667, 0.1642], ["Ga", 0.3333, 1.0, 0.1642], ["Ga", 0.1667, 0.1667, 0.1642], ["Ga", 0.3333, 0.5, 0.1642], ["Ga", 0.5, 0.8333, 0.1642], ["Ga", 0.5, 0.3333, 0.1642], ["Ga", 0.6667, 0.6667, 0.1642], ["Ga", 0.8333, 1.0, 0.1642], ["Ga", 0.6667, 0.1667, 0.1642], ["Ga", 0.8333, 0.5, 0.1642], ["Ga", 0.0, 0.8333, 0.1642], ["Ga", 1.0, 0.3333, 0.1642], ["N", 0.0, 0.5, 0.1776], ["N", 0.1667, 0.8333, 0.1776], ["N", 0.0, 0.0, 0.1776], ["N", 0.1667, 0.3333, 0.1776], ["N", 0.3333, 0.6667, 0.1776], ["N", 0.3333, 0.1667, 0.1776], ["N", 0.5, 0.5, 0.1776], ["N", 0.6667, 0.8333, 0.1776], ["N", 0.5, 0.0, 0.1776], ["N", 0.6667, 0.3333, 0.1776], ["N", 0.8333, 0.6667, 0.1776], ["N", 0.8333, 0.1667, 0.1776], ["Ga", 0.0, 0.5, 0.2189], ["Ga", 0.1667, 0.8333, 0.2189], ["Ga", 0.0, 0.0, 0.2189], ["Ga", 0.1667, 0.3333, 0.2189], ["Ga", 0.3333, 0.6667, 0.2189], ["Ga", 0.3333, 0.1667, 0.2189], ["Ga", 0.5, 0.5, 0.2189], ["Ga", 0.6667, 0.8333, 0.2189], ["Ga", 0.5, 0.0, 0.2189], ["Ga", 0.6667, 0.3333, 0.2189], ["Ga", 0.8333, 0.6667, 0.2189], ["Ga", 0.8333, 0.1667, 0.2189], ["N", 0.1667, 0.6667, 0.2324], ["N", 0.3333, 1.0, 0.2324], ["N", 0.1667, 0.1667, 0.2324], ["N", 0.3333, 0.5, 0.2324], ["N", 0.5, 0.8333, 0.2324], ["N", 0.5, 0.3333, 0.2324], ["N", 0.6667, 0.6667, 0.2324], ["N", 0.8333, 1.0, 0.2324], ["N", 0.6667, 0.1667, 0.2324], ["N", 0.8333, 0.5, 0.2324], ["N", 0.0, 0.8333, 0.2324], ["N", 1.0, 0.3333, 0.2324], ["H", 0.3333, 1.0, 0.2538], ["H", 0.1667, 0.1667, 0.2538], ["H", 0.3333, 0.5, 0.2538], ["H", 0.5, 0.8333, 0.2538], ["H", 0.6667, 0.6667, 0.2538], ["H", 0.6667, 0.1667, 0.2538], ["H", 0.8333, 0.5, 0.2538], ["H", 0.0, 0.8333, 0.2538], ["H", 1.0, 0.3333, 0.2538], ["Ga", 0.7057, 0.5156, 0.6459], ["O", 0.0711, 0.3777, 0.6815], ["O", 0.0267, 0.5219, 0.9616], ["O", 0.2113, 0.4994, 0.7751], ["O", 0.4104, 0.0406, 0.8804], ["O", 0.5469, 0.0129, 0.9607], ["O", 0.692, 0.2069, 0.9128], ["O", 0.1598, 0.3677, 0.9614], ["Ga", 0.1922, 0.6399, 0.6502], ["O", 0.7911, 0.326, 0.7626], ["Ga", 0.5698, 0.0342, 0.8935], ["Ga", 0.2116, 0.3084, 0.7765], ["O", 0.6373, 0.1628, 0.7156], ["Ga", 0.6148, 0.4803, 0.8874], ["O", 0.347, 0.6134, 0.7188], ["Ga", 0.0127, 0.1975, 0.9453], ["Ga", 0.6682, 0.8969, 0.7616], ["O", 0.2163, 0.3051, 0.817], ["O", 0.0156, 0.4435, 0.7311], ["O", 0.6926, 0.0845, 0.8659], ["O", 0.482, 0.985, 0.6296], ["O", 0.2754, 0.4832, 0.8713], ["Ga", 0.0591, 0.604, 0.859], ["Ga", 0.7215, 0.0517, 0.7102], ["O", 0.7443, 0.5507, 0.7652], ["Al", 0.622, 0.9595, 0.8402], ["O", 0.1973, 0.9613, 0.8341], ["Ga", 0.3208, 0.936, 0.6603], ["O", 0.8354, 0.5052, 0.7142], ["O", 0.6699, 0.6531, 0.9068], ["Al", 0.4478, 0.2149, 0.8751], ["O", 0.5969, 0.5545, 0.7224], ["Al", 0.5093, 0.666, 0.6417], ["O", 0.6315, 0.8029, 0.9603], ["O", 0.0581, 0.5604, 0.821], ["O", 0.0819, 0.1071, 0.6829], ["Ga", 0.8709, 0.7201, 0.8899], ["O", 0.3184, 0.3492, 0.6865], ["O", 0.5437, 0.7875, 0.858], ["O", 0.0068, 0.9612, 0.6282], ["Al", 0.2136, 0.1355, 0.8221], ["O", 0.4462, 0.0341, 0.7679], ["O", 0.3353, 0.6827, 0.9634], ["O", 0.8099, 0.1475, 0.6293], ["O", 0.1787, 0.7946, 0.6314], ["O", 0.432, 0.4575, 0.7708], ["O", 0.0257, 0.2358, 0.9088], ["O", 0.4958, 0.7916, 0.7791], ["O", 0.6058, 0.8659, 0.7247], ["O", 0.5152, 0.6702, 0.6779], ["Ga", 0.4723, 0.6166, 0.7899], ["Al", 0.4201, 0.8955, 0.7901], ["O", 0.2303, 0.0464, 0.7293], ["O", 0.3369, 0.7892, 0.6765], ["O", 0.1568, 0.8651, 0.9618], ["Al", 0.6907, 0.1833, 0.9491], ["O", 0.0412, 0.6118, 0.6734], ["O", 0.2171, 0.5707, 0.9131], ["Al", 0.2185, 0.5856, 0.8063], ["O", 0.8215, 0.3151, 0.6739], ["Ga", 0.6452, 0.9935, 0.6416], ["Ga", 0.4889, 0.8321, 0.9466], ["Ga", 0.645, 0.7065, 0.8445], ["O", 0.4371, 0.1191, 0.6737], ["O", 0.7328, 0.9745, 0.814], ["Ga", 0.634, 0.2501, 0.6819], ["Ga", 0.9023, 0.2429, 0.7525], ["Al", 0.7785, 0.3511, 0.8856], ["O", 0.0209, 0.6411, 0.7631], ["O", 0.3433, 0.6394, 0.63], ["O", 0.0051, 0.0381, 0.9614], ["O", 0.5423, 0.5025, 0.961], ["Al", 0.1113, 0.1158, 0.6456], ["Al", 0.8773, 0.5002, 0.7499], ["Ga", 0.49, 0.3236, 0.9458], ["Ga", 0.4362, 0.5184, 0.7025], ["O", 0.0486, 0.48, 0.6276], ["O", 0.626, 0.3165, 0.8666], ["Al", 0.9554, 0.4574, 0.695], ["O", 0.0226, 0.0247, 0.8249], ["O", 0.911, 0.1586, 0.718], ["Ga", 0.6766, 0.6733, 0.9446], ["Al", 0.179, 0.5377, 0.9487], ["O", 0.1847, 0.3304, 0.7351], ["Al", 0.1, 0.2547, 0.7017], ["O", 0.5471, 0.5365, 0.6298], ["O", 0.8253, 0.789, 0.8565], ["O", 0.1328, 0.8937, 0.6736], ["O", 0.0021, 0.204, 0.7792], ["O", 0.638, 0.8297, 0.6277], ["Ga", 0.0176, 0.8789, 0.9462], ["Al", 0.9969, 0.7362, 0.6552], ["Ga", 0.9632, 0.3096, 0.6477], ["O", 0.884, 0.6421, 0.6251], ["Ga", 0.3471, 0.4177, 0.8434], ["O", 0.8263, 0.8885, 0.7717], ["O", 0.816, 0.6679, 0.6705], ["O", 0.3361, 0.233, 0.8516], ["Al", 0.6189, 0.1793, 0.7527], ["O", 0.4738, 0.3228, 0.907], ["O", 0.9551, 0.757, 0.807], ["O", 0.0908, 0.2543, 0.6304], ["O", 0.4686, 0.9545, 0.8256], ["O", 0.0128, 0.7368, 0.8635], ["O", 0.4791, 0.8487, 0.9086], ["Ga", 0.0834, 0.9531, 0.7062], ["Al", 0.3423, 0.116, 0.7568], ["Ga", 0.3181, 0.9158, 0.85], ["O", 0.5148, 0.2708, 0.7506], ["O", 0.5373, 0.521, 0.8565], ["O", 0.9659, 0.4281, 0.8766], ["O", 0.2553, 0.7332, 0.8629], ["O", 0.9757, 0.872, 0.9104], ["O", 0.6201, 0.9606, 0.6786], ["Al", 0.5685, 0.4492, 0.7529], ["O", 0.2499, 0.7612, 0.797], ["Al", 0.999, 0.8596, 0.8387], ["O", 0.2592, 0.1553, 0.7844], ["Ga", 0.9051, 0.0406, 0.7999], ["Ga", 0.4027, 0.2673, 0.6662], ["Al", 0.1949, 0.4986, 0.7382], ["Ga", 0.1128, 0.4035, 0.8928], ["Ga", 0.7908, 0.6478, 0.7083], ["O", 0.6463, 0.6704, 0.806], ["O", 0.7989, 0.5207, 0.8956], ["O", 0.3343, 0.1946, 0.9618], ["Ga", 0.8062, 0.7188, 0.7834], ["Ga", 0.373, 0.6836, 0.8814], ["O", 0.6664, 0.3495, 0.6289], ["O", 0.2937, 0.182, 0.6337], ["O", 0.8441, 0.7256, 0.9625], ["O", 0.9184, 0.8192, 0.7213], ["Al", 0.474, 0.7859, 0.6969], ["O", 0.8428, 0.1844, 0.9617], ["O", 0.3627, 0.5834, 0.8213], ["O", 0.588, 0.391, 0.6767], ["O", 0.6428, 0.3047, 0.9619], ["Al", 0.0651, 0.6939, 0.7961], ["O", 0.7143, 0.0803, 0.7596]]}, "definitions": "The barrier for holes is the channel's valence edge less the insulator's, and that for electrons is the insulator's conduction edge less the channel's. By our own rule, the glass's valence edge passes over one filled level for every 20 anions, which in oxides usually puts it 0.2 to 0.7 eV under the highest, and with nitrogen can put it further. Its conduction edge passes over up to as many empty levels that are spread over fewer than ten atoms.", "run_times": ["r²SCAN and HSE06 on the channel's crystal (4 atoms): 11 s on 16 vCPUs (Intel Xeon).", "melt, quench and vibrations of the glass with PET-MAD, 6 runs (125 atoms): 1,431 to 3,516 s each on 4 vCPUs (AMD EPYC, Intel Xeon).", "r²SCAN relaxation of the glass in the DFT code, 6 runs (125 atoms): 185 to 654 s each on 16 vCPUs (AMD EPYC, Intel Xeon).", "levels of the glass in the DFT code, once with HSE06 and twice with dielectric-dependent PBE0, 6 runs (125 atoms): 289 to 630 s each on 16 vCPUs (AMD EPYC, Intel Xeon).", "melt and quench of the insulator on the channel with PET-MAD, 10 runs (307 atoms): 743 to 2,523 s each on 16 vCPUs (AMD EPYC, Intel Xeon).", "r²SCAN relaxation of the stack in the DFT code, 10 runs (397 atoms): 287 to 835 s each on 16 vCPUs (AMD EPYC, Intel Xeon)."]}